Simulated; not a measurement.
{"formula": "Sr2P7Cl", "space_group": "C2/c", "property": "spin–orbit splittings at the band edges", "method": {"name": "r²SCAN with spin–orbit coupling", "program": "dft", "known_error": "In our tests on 11 semiconductors with no atom heavier than tellurium, r²SCAN's split-off energies were typically 5% under the measured ones (in Carrier and Wei, arXiv:cond-mat/0403409), while its gaps are usually too narrow, and its spin splittings have had only one test against measurement (Sakano et al., arXiv:1205.3005)."}, "notes": ["The bands, and so the gap, were made self-consistent with spin–orbit coupling, with no atom moved.", "The crystal has an inversion, which with time reversal keeps every level twofold, so no band's spins are split.", "Coordinates of k are in the reciprocal axes of the conventional cell.", "The remaining notes are on the crystal's structure and ground state.", "The gap in r²SCAN+rVV10 is typically 20 to 30% too narrow, by our tests."], "caution": "The crystal's structure or ground state is in some doubt; see the notes after the results.", "values": {"r²SCAN_gap_without_the_coupling_eV": 2.17, "r²SCAN_gap_with_the_coupling_eV": 2.18, "valence_top_at": "near k = (0.33, 0, 0.33)", "conduction_bottom_at": "zone-boundary point k = (1, 0, 0)", "valence_spin_splitting_meV": 0, "valence_spin_splitting_coefficient_α_eV_Å": 0, "conduction_spin_splitting_meV": 0, "conduction_spin_splitting_coefficient_α_eV_Å": 0}, "structure": {"cell": {"a": 14.609, "b": 12.226, "c": 22.337, "beta": 103.86}, "sites": [["Sr", "4e", 0, 0.1399, 0.25], ["Sr", "4e", 0, 0.7152, 0.25], ["Sr", "8f", 0.0876, 0.201, 0.946], ["Sr", "8f", 0.1561, 0.4894, 0.6062], ["Sr", "8f", 0.2283, 0.4923, 0.3881], ["P", "8f", 0.0176, 0.3038, 0.0818], ["P", "8f", 0.0528, 0.0521, 0.4424], ["P", "8f", 0.0748, 0.3087, 0.5106], ["P", "8f", 0.0772, 0.1392, 0.0867], ["P", "8f", 0.0863, 0.2892, 0.3626], ["P", "8f", 0.1115, 0.1352, 0.668], ["P", "8f", 0.1537, 0.1622, 0.507], ["P", "8f", 0.1553, 0.1298, 0.8269], ["P", "8f", 0.1606, 0.1487, 0.4077], ["P", "8f", 0.167, 0.0294, 0.7478], ["P", "8f", 0.1692, 0.2853, 0.2414], ["P", "8f", 0.1804, 0.4604, 0.2447], ["P", "8f", 0.1962, 0.2762, 0.6989], ["P", "8f", 0.2251, 0.2745, 0.807], ["Cl", "8f", 0.0362, 0.4057, 0.866], ["Cl", "8f", 0.2151, 0.3891, 0.0032]], "relaxed_in": "r²SCAN+rVV10", "starting_structure": "a calculated one from the Materials Project"}, "ground_state": {"method": "r²SCAN+rVV10", "program": "dft", "energy_above_hull_meV_per_atom": 2, "magnetic_order": "none"}, "notes_on_the_results": {"notes": ["Without the coupling, neither edge is a threefold level that lies clear of the other bands, so no split-off energy is given.", "The remaining notes are on the crystal's structure and ground state.", "Learned potentials relaxed some other structures of this formula and put them higher, and DFT didn't calculate them, so one may still be lower."]}, "run_times": {"this_property": ["r²SCAN single point, 2 runs (80 atoms): 23 s (9 k-points) and 55 s (24 k-points) on 16 vCPUs (Intel Xeon).", "r²SCAN single point with band energies, 3 runs (80 atoms, 9 k-points): from 63 s (bands at 15 k-points) to 2.1 min (bands at 35 k-points) on 16 vCPUs (Intel Xeon), summing to 4.4 min.", "r²SCAN+SOC single point with band energies (80 atoms, 9 k-points, with a search for the band edges over many further k-points): 3.0 min on 16 vCPUs (Intel Xeon).", "Together these used 2.3 vCPU-hours."]}}